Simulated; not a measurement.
{"formula": "MgPt2Cu", "space_group": "Cmmm", "property": "optical response and colour of a metal", "method": {"name": "r²SCAN", "program": "dft", "known_error": "In our tests on 21 metals, its reflectance near 633 nm missed the measured one by 4 percentage points in the median, but by 19 to 28 in copper, TiN and AuAl₂, and in an earlier test by 38 in VN."}, "notes": ["The spectrum is that of independent particles, without local fields or spin–orbit coupling. The free electrons' damping isn't calculated, but taken as 0.1 eV. The transitions between bands are smeared by 0.1 eV, and their lifetimes, which would smooth peaks and dips, are left out.", "A reflectance is a flat surface's at normal incidence, and the colour is that of its mirror reflection in daylight. They and ε are means over polarisations. The film is free-standing and has that mean ε, and the sunlight is AM1.5G. The sphere is far smaller than the wavelength, and a value for a range is a mean over photon energy.", "r²SCAN puts the filled d bands of Cu too high, so any transitions from them begin too low, in a true metal by some tenths of an eV.", "The lowest plasmon is taken as the first energy at which ε₁ rises through zero with an ε₂ under 2, or under 5 if that zero is sharp."], "structure": {"cell": {"a": 5.669, "b": 7.015, "c": 2.883}, "sites": [["Mg", "2a", 0, 0, 0], ["Pt", "4f", 0.25, 0.25, 0.5], ["Cu", "2b", 0.5, 0, 0]], "relaxed_in": "r²SCAN", "starting_structure": "a calculated one from the Alexandria database"}, "values": {"unscreened_plasma_energy_of_free_electrons_eV": 6.51, "least_unscreened_plasma_energy_over_polarisations_eV": 5.97, "polarisation_of_plasmon_and_onset": "along b", "lowest_plasmon_eV": null, "interband_onset_eV": null, "reflectance_percent": {"450 nm": 57, "550 nm": 56, "633 nm": 56, "650 nm": 57}, "permittivity_at_633_nm": {"ε1": -3.6, "ε2": 18}, "interband_ε2": {"0.5 eV": 39, "0.75 eV": 30, "1 eV": 22, "1.25 eV": 17, "1.5 eV": 16, "2 eV": 17, "3 eV": 12, "5 eV": 5.9}, "plasmonic_quality_−ε1/ε2_at_633_nm": 0.2, "colour_CIELAB": {"L*": 80, "a*": 1, "b*": 0, "C*": 1}, "sunlight_absorbed_by_an_opaque_piece_percent": 34, "daylight_through_a_10_nm_film_percent": 25, "width_of_hyperbolic_range_eV": 0.0, "absorption_of_a_small_sphere_in_water_um2_per_um3": {"400 to 700 nm": 17, "700 to 1350 nm": 5.8}, "mean_interband_ε2_from_800_to_2500_nm": 24}, "ground_state": {"method": "r²SCAN", "program": "dft", "energy_above_hull_meV_per_atom": 33, "magnetic_order": "none"}, "notes_on_the_results": {"notes": ["The free electrons' plasma energy is 6.51 eV (6.0 along a, 6.9 along b and 6.6 along c). The plasmon is given for light polarised along b, where the crystal conducts best. That polarisation's ε₁ first rises through zero at 4.91 eV, but with an ε₂ of 5.5 that is too damped to count as a plasmon. That polarisation has no plasmon up to 24 eV.", "For light polarised along b, the ε₂ of the transitions between bands is already over 1 at 0.3 eV, the lowest energy that is looked at, so no onset is given.", "At 633 nm, depending on the polarisation, it reflects 52% along a, 60% along b and 57% along c, a contrast of 8 points.", "The absorption of a small sphere of it in water has no strong, clear peak between 0.5 and 5 eV, but rises to 72 μm² per μm³ by 5 eV. The sphere's plasmon needs ε₁ near −3.5 and a small ε₂.", "From 4.92 eV to 5.60 eV, ε₁ is negative for one polarisation and positive for another, and that is the widest of several such stretches. But to count as hyperbolic it has to be larger in size than ε₂ in both, and no such range is 0.05 eV wide. Within that stretch it comes nearest at 5.20 eV, where ε is −1.0 + 6.1i along a, 0.31 + 5.6i along b and −0.60 + 6.1i along c.", "The remaining notes are on the crystal's structure and ground state.", "The crystal lies 33 meV per atom above another structure of this formula, one from OQMD in space group P4/mmm."]}, "run_times": {"this_property": ["r²SCAN single point with independent-particle optics (4 atoms, 1,024 k-points, 63 bands, k·p interpolation between the k-points): 44 s on 4 vCPUs (AMD EPYC)."]}}